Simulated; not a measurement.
{"material": "amorphous SiO₂/largely crystalline HfO₂ with an oxide layer of 50% Lu and 50% Sr", "family": "dipole layers between amorphous silica and largely crystalline hafnia", "design": {"dopant": "Sr", "codopant": "Lu", "share": 50}, "added_cations_1e14_per_cm2": {"Lu": 3.63, "Sr": 3.63}, "method": "Learned potentials made this structure. NEP89 quenched the two films, and PET-MAD relaxed them, and then, with every mass set to 25 u, melted the middle of the stack at 5000 K, held it at 3200 K for 4.5 ps, cooled it to 1400 K in 9 ps and then to 100 K, and relaxed it. r²SCAN at 500 eV (PAW, Γ point, dipole correction) then relaxed it for up to 12 steps, towards 0.12 eV/Å. Atoms tagged 0 stayed where the potentials put them, and those tagged 2 moved as one body. The undoped stacks' and crystalline oxides' values were calculated beforehand in the DFT code, with the same PAW files. A threshold shift is the vacuum step of a blank, which is the same stack with a layer of HfO₂, less this stack's.", "check_against_measurements": "This method missed its check: for six elements, differences between mean shifts were 0.32 V off, where 0.25 was allowed and predicting no change gives 0.44. That supports a large change's direction, and not its size. The other quantities are unchecked. No measured shift was compared for Lu. Measured with Sr alone, in other stacks: the most negative of five caps of unknown dose (Kirsch et al., Applied Physics Letters, 2008), whose shifts were 0.25 to 0.6 V in size (Sivasubramani et al., VLSI Symposium 2007).", "limits": "There is no silicon channel, gate metal or fixed charge, and the layer was put at the interface by hand. The potentials have no explicit long-range electrostatics. PET-MAD's energies favour large dipoles more than r²SCAN's do, so it probably exaggerates differences between layers. The slab's free faces can set its gap. The melt's height is fixed by an assumed volume for each oxide, which the added thickness mostly repeats.", "note": "This is one small glass. Its step scatters from glass to glass by 0.6 to 1.2 V, depending on the layer, so only the mean of many is a prediction. A state's shares are as the DFT code divides it among the atoms, and another division would give other shares.", "zero_of_the_shifts": "The blank only adds HfO₂ to HfO₂, which should shift nothing, yet its vacuum step lies 0.26 ± 0.05 V from that of the stack with no layer, for an unknown cause. So the zero of these shifts is unsure by about that much, and those from the blank were mostly more negative than the measured ones.", "threshold_shift_of_all_cells_V": {"mean": -0.801, "standard_error": 0.08, "cells": 128, "mean_from_the_stack_with_no_layer": -0.537}, "r2SCAN": {"vacuum_step_hafnia_less_silica_eV": -0.748, "slab_gap_eV": 4.196, "highest_filled_state_shares": {"Si": 0.03, "O": 0.94, "Hf": 0.01, "Lu": 0.01, "Sr": 0.01}, "lowest_empty_state_shares": {"Si": 0.04, "O": 0.55, "Hf": 0.28, "Lu": 0.07, "Sr": 0.06}, "threshold_shift_V": -1.093, "largest_force_left_eV_per_angstrom": 0.116, "dopants": {"Lu": {"effective_coordination_number": 5.06, "oxygen_bond_angstrom": 2.174, "share_of_its_oxygens_on_Si": 0.47, "share_of_its_oxygens_on_Hf": 0.58}, "Sr": {"effective_coordination_number": 4.4, "oxygen_bond_angstrom": 2.492, "share_of_its_oxygens_on_Si": 0.78, "share_of_its_oxygens_on_Hf": 0.39}}, "Si_O_Si_bridges": 40, "oxygens_on_one_Si": 16, "O_O_bonds": 0}, "structure_from_the_learned_potentials": {"cell_angstrom": [10.5, 10.5, 29.0], "elements": "Si O O O O Si Si O O O Si O Si O O Si Si O Si Si O O O O O O O Si O O Si O O O O O O O Si O Si Si O O Si O Si O O O O Si O O O O Si O O O Si O O Si O O Si O O Si Si Si O O O O Hf O O Hf Hf O O O O O Hf O O O O O Hf O O O Hf O O O O O O Hf O O Hf Hf Hf O O O O O Hf O O Hf Hf Hf O O Hf O O Hf O O O O Hf Hf O O Hf O Hf O Hf Hf O Hf Hf O Lu Sr O O O O O Sr Lu Sr O O Lu Sr O Lu O O", "tags": "111110100100100011010101010011010011110010011010100100100001111001011011112111211211121112121122212211112122121221111112222221212122112222122222111111111111111111", "positions_angstrom": [[9.125, 4.352, 11.646], [8.852, 7.799, 13.378], [2.663, 5.087, 15.193], [10.37, 9.402, 11.91], [0.145, 4.43, 12.449], [1.683, 9.349, 5.867], [9.267, 6.647, 9.571], [3.358, 4.165, 8.463], [4.925, 0.256, 5.625], [0.575, 6.973, 11.956], [9.61, 0.079, 6.052], [5.833, 0.377, 8.092], [4.43, 1.607, 13.89], [0.012, 7.313, 8.744], [5.95, 8.423, 5.295], [5.747, 9.278, 8.361], [8.019, 1.842, 9.967], [5.215, 0.482, 14.798], [7.364, 8.308, 6.139], [8.114, 3.063, 16.057], [2.105, 6.207, 7.711], [10.306, 5.611, 16.268], [8.967, 1.576, 5.873], [9.198, 3.198, 14.879], [4.511, 8.769, 7.416], [5.53, 8.745, 9.844], [7.072, 8.589, 7.723], [4.584, 9.181, 5.822], [8.879, 0.498, 10.396], [3.525, 8.48, 11.41], [1.116, 0.447, 8.172], [4.525, 1.228, 12.263], [8.209, 4.13, 6.564], [3.106, 8.949, 5.144], [9.582, 5.325, 10.424], [5.09, 3.661, 11.209], [6.461, 1.55, 10.425], [7.104, 9.514, 16.221], [8.014, 2.541, 6.796], [8.266, 6.064, 8.464], [9.752, 7.898, 12.085], [0.682, 6.831, 7.339], [0.907, 7.991, 6.261], [7.56, 0.002, 13.796], [6.801, 0.231, 15.196], [1.533, 2.036, 8.157], [10.426, 0.303, 11.0], [8.243, 2.182, 8.367], [1.662, 5.155, 10.245], [2.145, 10.183, 7.179], [6.48, 2.259, 6.388], [1.258, 5.513, 11.771], [10.131, 0.107, 7.609], [10.202, 5.732, 6.683], [7.959, 4.865, 12.581], [7.892, 6.78, 5.97], [8.597, 5.654, 6.914], [3.987, 2.076, 7.197], [8.492, 9.428, 5.732], [8.796, 7.728, 10.707], [4.94, 2.124, 10.883], [3.839, 6.496, 9.599], [8.687, 2.983, 10.902], [5.31, 1.259, 6.829], [0.48, 10.253, 5.173], [3.754, 1.898, 9.758], [3.064, 2.584, 8.395], [0.975, 0.049, 9.753], [5.669, 6.874, 11.527], [2.675, 5.5, 9.03], [4.522, 7.572, 10.616], [3.164, 6.212, 14.108], [0.314, 2.779, 19.322], [4.804, 5.906, 14.186], [1.947, 9.365, 22.042], [7.397, 2.814, 19.888], [7.158, 9.538, 18.366], [3.663, 7.954, 19.972], [8.945, 9.365, 22.041], [2.045, 1.612, 16.343], [1.885, 6.944, 19.666], [3.697, 9.039, 23.855], [8.734, 3.142, 17.625], [9.055, 8.325, 17.912], [2.322, 0.677, 18.093], [1.942, 1.392, 21.841], [0.032, 4.548, 18.035], [0.122, 5.528, 20.059], [0.809, 3.111, 16.507], [5.446, 4.113, 22.041], [5.489, 3.095, 18.366], [8.947, 4.117, 22.044], [5.431, 6.936, 19.692], [5.3, 5.538, 18.064], [3.695, 1.346, 23.795], [0.195, 6.598, 23.805], [3.697, 10.478, 22.324], [1.958, 5.324, 18.281], [7.196, 6.597, 23.8], [1.947, 4.117, 22.039], [0.172, 8.101, 19.893], [7.21, 0.284, 20.174], [5.519, 8.252, 18.138], [5.513, 1.603, 19.735], [0.198, 3.787, 23.854], [7.26, 8.069, 19.881], [5.446, 7.893, 23.431], [0.195, 10.48, 22.325], [7.098, 4.32, 18.521], [7.194, 3.787, 23.856], [3.534, 2.788, 19.931], [0.195, 9.041, 23.854], [8.944, 1.393, 21.844], [2.666, 7.689, 14.258], [3.73, 4.251, 18.616], [3.714, 0.272, 20.234], [0.598, 0.095, 16.287], [9.022, 1.648, 19.654], [8.99, 7.008, 19.738], [8.945, 7.893, 23.431], [8.947, 6.644, 21.847], [3.697, 6.597, 23.803], [5.445, 2.641, 23.43], [5.443, 1.392, 21.844], [0.195, 1.347, 23.797], [1.943, 1.584, 19.834], [7.194, 9.038, 23.855], [1.873, 8.405, 18.111], [5.444, 6.64, 21.847], [8.909, 0.34, 18.211], [8.946, 2.642, 23.43], [1.945, 7.894, 23.434], [0.27, 0.257, 20.064], [7.042, 5.508, 20.181], [0.196, 5.232, 22.332], [5.447, 9.363, 22.039], [3.697, 5.231, 22.329], [7.196, 1.346, 23.801], [0.171, 9.567, 18.184], [7.196, 5.229, 22.329], [1.944, 6.644, 21.85], [1.946, 2.642, 23.427], [7.197, 10.48, 22.327], [3.696, 3.788, 23.854], [4.773, 4.326, 15.722], [8.42, 7.129, 15.818], [2.88, 1.402, 14.448], [5.529, 0.329, 18.228], [7.396, 1.614, 15.873], [2.576, 5.48, 12.69], [6.997, 4.276, 16.211], [9.724, 0.842, 14.239], [5.869, 5.032, 12.502], [2.36, 9.59, 12.948], [0.399, 1.29, 12.136], [8.739, 5.638, 18.259], [0.578, 4.419, 14.861], [6.89, 9.117, 11.981], [3.42, 3.089, 16.886], [3.777, 9.461, 18.496], [3.743, 5.504, 20.224], [5.049, 3.079, 14.085]]}, "structure_after_r2SCAN": {"cell_angstrom": [10.5, 10.5, 29.0], "elements": "Si O O O O Si Si O O O Si O Si O O Si Si O Si Si O O O O O O O Si O O Si O O O O O O O Si O Si Si O O Si O Si O O O O Si O O O O Si O O O Si O O Si O O Si O O Si Si Si O O O O Hf O O Hf Hf O O O O O Hf O O O O O Hf O O O Hf O O O O O O Hf O O Hf Hf Hf O O O O O Hf O O Hf Hf Hf O O Hf O O Hf O O O O Hf Hf O O Hf O Hf O Hf Hf O Hf Hf O Lu Sr O O O O O Sr Lu Sr O O Lu Sr O Lu O O", "tags": "111110100100100011010101010011010011110010011010100100100001111001011011112111211211121112121122212211112122121221111112222221212122112222122222111111111111111111", "positions_angstrom": [[9.138, 4.378, 11.602], [8.772, 7.908, 13.304], [2.78, 5.324, 15.264], [10.372, 9.449, 11.889], [0.15, 4.444, 12.387], [1.683, 9.349, 5.867], [9.264, 6.664, 9.558], [3.358, 4.165, 8.463], [4.925, 0.256, 5.625], [0.522, 7.007, 11.965], [9.61, 0.079, 6.052], [5.833, 0.377, 8.092], [4.424, 1.753, 13.731], [0.012, 7.313, 8.744], [5.95, 8.423, 5.295], [5.747, 9.278, 8.361], [8.041, 1.848, 9.957], [5.183, 0.654, 14.681], [7.364, 8.308, 6.139], [8.179, 3.258, 15.806], [2.105, 6.207, 7.711], [10.342, 5.774, 16.014], [8.967, 1.576, 5.873], [9.296, 3.345, 14.662], [4.511, 8.769, 7.416], [5.505, 8.769, 9.843], [7.072, 8.589, 7.723], [4.584, 9.181, 5.822], [8.922, 0.517, 10.352], [3.42, 8.452, 11.31], [1.116, 0.447, 8.172], [4.537, 1.275, 12.149], [8.209, 4.13, 6.564], [3.106, 8.949, 5.144], [9.614, 5.335, 10.38], [5.135, 3.697, 11.036], [6.486, 1.549, 10.379], [7.147, 9.729, 15.956], [8.014, 2.541, 6.796], [8.266, 6.064, 8.464], [9.722, 7.963, 12.047], [0.682, 6.831, 7.339], [0.907, 7.991, 6.261], [7.493, 0.242, 13.535], [6.796, 0.45, 14.968], [1.533, 2.036, 8.157], [10.46, 0.316, 10.943], [8.243, 2.182, 8.367], [1.691, 5.195, 10.27], [2.145, 10.183, 7.179], [6.48, 2.259, 6.388], [1.24, 5.571, 11.768], [10.131, 0.107, 7.609], [10.202, 5.732, 6.683], [7.964, 4.951, 12.49], [7.892, 6.78, 5.97], [8.597, 5.654, 6.914], [3.987, 2.076, 7.197], [8.492, 9.428, 5.732], [8.786, 7.76, 10.667], [4.974, 2.148, 10.787], [3.87, 6.482, 9.542], [8.697, 2.992, 10.9], [5.31, 1.259, 6.829], [0.48, 10.253, 5.173], [3.752, 1.877, 9.726], [3.064, 2.584, 8.395], [1.011, -0.009, 9.725], [5.629, 6.9, 11.491], [2.675, 5.5, 9.03], [4.487, 7.581, 10.57], [3.251, 6.384, 14.109], [0.298, 3.025, 19.092], [4.87, 6.014, 14.085], [1.937, 9.631, 21.736], [7.374, 3.052, 19.607], [7.16, 9.767, 18.077], [3.662, 8.2, 19.665], [8.935, 9.631, 21.734], [2.021, 1.775, 16.105], [1.88, 7.192, 19.369], [3.687, 9.304, 23.548], [8.749, 3.329, 17.386], [9.053, 8.534, 17.645], [2.22, 0.809, 17.837], [1.932, 1.658, 21.534], [0.025, 4.759, 17.815], [0.102, 5.787, 19.771], [0.819, 3.282, 16.351], [5.436, 4.379, 21.734], [5.483, 3.329, 18.033], [8.937, 4.382, 21.737], [5.431, 7.17, 19.383], [5.3, 5.747, 17.756], [3.686, 1.612, 23.488], [0.185, 6.864, 23.499], [3.688, 10.743, 22.018], [1.937, 5.531, 18.037], [7.186, 6.862, 23.494], [1.937, 4.382, 21.732], [0.177, 8.353, 19.608], [7.197, 0.533, 19.854], [5.526, 8.465, 17.819], [5.488, 1.833, 19.415], [0.189, 4.053, 23.547], [7.248, 8.315, 19.592], [5.436, 8.158, 23.124], [0.185, 10.745, 22.018], [7.102, 4.539, 18.259], [7.185, 4.053, 23.549], [3.513, 3.034, 19.627], [0.185, 9.306, 23.547], [8.934, 1.659, 21.537], [2.836, 7.89, 14.191], [3.698, 4.499, 18.34], [3.715, 0.524, 19.918], [0.583, 0.252, 15.976], [9.003, 1.873, 19.355], [8.986, 7.263, 19.442], [8.935, 8.159, 23.125], [8.937, 6.91, 21.54], [3.687, 6.862, 23.496], [5.435, 2.907, 23.124], [5.434, 1.658, 21.538], [0.186, 1.612, 23.49], [1.924, 1.817, 19.545], [7.184, 9.304, 23.548], [1.863, 8.59, 17.798], [5.434, 6.906, 21.54], [8.919, 0.557, 17.914], [8.936, 2.907, 23.123], [1.935, 8.16, 23.128], [0.249, 0.505, 19.783], [7.027, 5.756, 19.88], [0.186, 5.497, 22.025], [5.437, 9.629, 21.732], [3.687, 5.496, 22.023], [7.187, 1.611, 23.495], [0.176, 9.789, 17.906], [7.186, 5.494, 22.022], [1.935, 6.91, 21.543], [1.936, 2.907, 23.12], [7.187, 10.745, 22.021], [3.686, 4.053, 23.548], [4.86, 4.414, 15.61], [8.38, 7.175, 15.672], [2.864, 1.591, 14.225], [5.52, 0.56, 17.908], [7.387, 1.847, 15.616], [2.479, 5.549, 12.799], [7.1, 4.508, 15.925], [9.701, 0.974, 14.04], [5.866, 5.023, 12.417], [2.396, 9.748, 12.845], [0.495, 1.336, 12.014], [8.729, 5.858, 17.978], [0.735, 4.58, 14.695], [6.854, 9.103, 11.959], [3.408, 3.174, 16.668], [3.766, 9.671, 18.176], [3.753, 5.752, 19.919], [5.06, 3.226, 13.876]]}, "run_times": ["melt and quench of 2 cells with the learned potential PET-MAD, 64 runs (162 atoms): 1,963 to 6,374 s each on 4 vCPUs (AMD EPYC, Intel Xeon).", "r²SCAN relaxation, 128 runs (162 atoms): 132 to 959 s each on 16 vCPUs (AMD EPYC, Intel Xeon).", "HSE06 single point, 4 runs (162 atoms): 443 to 1,154 s each on 16 vCPUs (AMD EPYC, Intel Xeon)."]}